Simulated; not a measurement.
{"formula": "CuAl3P2Se2", "space_group": "P-4m2", "property": "band gap under pressure", "method": {"name": "r²SCAN, from cells of slightly less and more volume with the shape and atoms relaxed, at 0 K", "program": "dft", "known_error": "In our tests of r²SCAN on nine mostly stiff crystals without moments, the gap's dE/d ln V was on average 1.0 eV from the measured one and its dE/dP 7 meV per GPa, though a soft crystal's error per GPa can be many times that."}, "notes": ["The remaining notes are on the crystal's structure and ground state.", "r²SCAN puts Cu's and Ag's filled d levels too high, so such a compound's gap is typically 0.6 to 1.1 eV too narrow, and can close."], "caution": "Some of these results are doubtful; see the notes after them.", "values": {"gap_slope_with_pressure_meV_per_GPa": -12.3, "gap_slope_with_log_volume_eV": 1.0, "least_direct_gap_slope_with_log_volume_eV": 0.85, "hydrostatic_bulk_modulus_GPa": 81.0}, "structure": {"cell": {"a": 3.89, "c": 11.131}, "sites": [["Cu", "1a", 0, 0, 0], ["Al", "1d", 0, 0, 0.5], ["Al", "2f", 0.5, 0.5, 0.2558], ["P", "2g", 0, 0.5, 0.3773], ["Se", "2g", 0, 0.5, 0.8729]], "relaxed_in": "r²SCAN", "starting_structure": "a calculated one, made by putting other elements into a structure from the Materials Project or the Crystallography Open Database and relaxing it with the learned potential PET-OMat"}, "ground_state": {"method": "r²SCAN", "program": "dft", "energy_above_hull_meV_per_atom": 6, "band_gap_eV": 1.2, "magnetic_order": "none"}, "notes_on_the_results": {"notes": ["With 2% less and more volume (steps of 0.02 in ln V), and the shape and atoms relaxed, the pressure changes by +1.69 and −1.55 GPa, which is a bulk modulus of 81.0 GPa. Each 1% of volume changes a by 0.32% and c by 0.36%.", "The r²SCAN gap changes by −20 meV when squeezed and by +20 meV when stretched, so dE/d ln V is 1.00 eV and dE/dP is −12.3 meV per GPa.", "The least direct gap changes by −17 meV when squeezed and by +17 meV when stretched, so its dE/d ln V is 0.85 eV and its dE/dP is −10.5 meV per GPa.", "A slope of under 1 eV in the volume is within the method's error, so even its sign is unsure."]}, "run_times": {"this_property": ["r²SCAN relaxation in a fixed cell, 5 runs (8 atoms, 256 k-points): from 12 s (1 step) to 19 s (3 steps) on 4 vCPUs (AMD EPYC), summing to 80 s.", "r²SCAN single point with band energies, 3 runs (8 atoms, 50 k-points, bands at 24 k-points): 6 s each on 4 vCPUs (AMD EPYC), summing to 18 s.", "Together these used 6.5 vCPU-minutes."]}}